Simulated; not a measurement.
{"formula": "C32H26O2", "space_group": "P-1", "property": "refractive index and optical absorption", "method": {"name": "r²SCAN+rVV10 by independent particles, moved to HSE06's gap, without excitons, local fields, phonons or spin–orbit coupling", "program": "dft", "known_error": "In our tests on three crystals of molecules or rare-gas atoms the refractive index was 6 to 9% too high, partly because their relaxed cells are denser than the measured ones."}, "notes": ["Local fields, which are strong in a molecule or a molecular ion, would lower the index most along its bonds, and can halve the birefringence, though they hardly changed a carbonate's.", "The onsets rest on HSE06's gap, which is too narrow in such crystals, and leave out excitons, which lower a real edge and so take back much of that error, or reverse it. In our two tests, that gap lay 0.3 and 0.4 eV above the measured edge of absorption.", "Coordinates of k are in the reciprocal axes of the conventional cell."], "caution": "Some of these results are doubtful; see the notes after them.", "structure": {"cell": {"a": 6.8, "b": 8.611, "c": 10.306, "alpha": 99.64, "beta": 97.93, "gamma": 107.76}, "sites": [["C", "2i", 0.0044, 0.1642, 0.0514], ["C", "2i", 0.0219, 0.3336, 0.1002], ["C", "2i", 0.0777, 0.2481, 0.6036], ["C", "2i", 0.1311, 0.7031, 0.5792], ["C", "2i", 0.1205, 0.2547, 0.7417], ["C", "2i", 0.1695, 0.9443, 0.0486], ["C", "2i", 0.1758, 0.1095, 0.0991], ["C", "2i", 0.1969, 0.4439, 0.1887], ["C", "2i", 0.208, 0.2017, 0.5227], ["C", "2i", 0.2864, 0.2108, 0.7971], ["C", "2i", 0.3378, 0.8831, 0.0975], ["C", "2i", 0.3571, 0.2301, 0.1882], ["C", "2i", 0.3683, 0.3921, 0.2318], ["C", "2i", 0.3751, 0.1584, 0.5806], ["C", "2i", 0.4135, 0.8959, 0.2282], ["C", "2i", 0.4167, 0.1591, 0.7177], ["H", "2i", -0.0049, 0.614, 0.6027], ["H", "2i", 0.0195, 0.2923, 0.8036], ["H", "2i", 0.1048, 0.623, 0.9361], ["H", "2i", 0.1688, 0.8259, 0.6459], ["H", "2i", 0.2071, 0.5721, 0.2247], ["H", "2i", 0.1801, 0.1976, 0.4161], ["H", "2i", 0.2652, 0.6593, 0.5923], ["H", "2i", 0.314, 0.2151, 0.9038], ["H", "2i", 0.3398, 0.95, 0.3025], ["H", "2i", 0.3986, 0.8177, 0.0215], ["H", "2i", 0.4904, 0.1917, 0.2186], ["H", "2i", 0.4775, 0.1236, 0.518], ["H", "2i", 0.5094, 0.4824, 0.2979], ["O", "2i", 0.0935, 0.7123, 0.4418]], "relaxed_in": "r²SCAN+rVV10", "starting_structure": "a measured one from the Crystallography Open Database"}, "values": {"refractive_index_at_long_wavelengths": 2.01, "electronic_permittivity": 4.04, "refractive_index_at_589_nm": 2.56, "refractive_index_at_589_nm_by_polarisation": {"at 42° from c": 1.7, "at 42° from b": 2.11, "at 39° from a": 3.51}, "birefringence_at_long_wavelengths": 0.693, "birefringence_at_589_nm": 1.804, "abbe_number": null, "onset_of_direct_absorption_at_1_per_μm_eV": 2.21, "onset_above_band_gap_eV": 0.0, "onset_of_direct_absorption_at_10_per_μm_eV": 2.25, "direct_absorption_at_589_nm_per_μm": 0, "efficiency_of_an_ideal_solar_cell_0.5_μm_thick_by_direct_absorption_percent": 12.0}, "ground_state": {"method": "r²SCAN+rVV10", "program": "dft", "energy_above_hull_meV_per_atom": 188, "magnetic_order": "none"}, "notes_on_the_results": {"notes": ["Every transition is moved up by 0.53 eV, which makes the least direct gap 2.21 eV, as in HSE06. That is also its band gap.", "The transition across r²SCAN+rVV10's least direct gap, at the zone-boundary point k = (−0.5, 0.5, 0.5), is allowed: its Kane energy 2|p|²/m is 1.01 eV, as a mean over polarisations.", "Some polarisation reaches 1 per μm at 2.21 eV, but from 2.73 to 3.01 eV none does, and only at 3.90 eV do they all. The first polarisation lies at 39° from a and the last at 17° from a, 55° apart. In between, the strongest absorption falls back to 0.00 per μm, at 2.73 eV.", "Up to 9 eV, the mean ε₂, smoothed by 0.1 eV, has 6 peaks, of which the lowest in energy and the most prominent are 6.0 at 2.4 eV, 2.3 at 3.4 eV, 6.2 at 4.0 eV and 2.9 at 6.0 eV.", "The mean index doesn't rise from 656 nm to 486, where it is 2.30 and 0.49, so it has no Abbe number.", "Sunlight (AM1.5G) offers 10.5 mA/cm² above the band gap of 2.21 eV, of which a film 500 nm thick on a mirror, with no reflection at its front, absorbs 6.9. With only the radiative loss of a perfect absorber with that gap, a film's efficiency would be 12.0%.", "A weaker band lies below the main absorption, and the onset at 1 per μm may be either's.", "The remaining notes are on the crystal's structure and ground state.", "Its volume ends 7% smaller than in the measured structure from which it began. The calculation leaves out thermal and zero-point expansion.", "In our tests on crystals of molecules, so narrow a gap in r²SCAN+rVV10 was typically 25 to 40% narrower than HSE06's, which may itself be too narrow."]}, "run_times": {"this_property": ["HSE06 single point with band energies (60 atoms, 24 k-points, bands at 4 k-points): 28 s on 32 vCPUs (Intel Xeon).", "r²SCAN+rVV10 single point with independent-particle optics (60 atoms, 36 k-points, 222 bands, k·p interpolation between the k-points): 37 s on 16 vCPUs (AMD EPYC).", "r²SCAN+rVV10 single point with independent-particle optics (60 atoms, 36 k-points, 1 k-point for the optics, 77 empty bands): 27 s on 16 vCPUs (AMD EPYC).", "Together these used 32 vCPU-minutes."]}}